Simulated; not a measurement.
{"formula": "HoYSe2Br2", "space_group": "Pmm2", "property": "refractive index and optical absorption", "method": {"name": "r²SCAN+rVV10 by independent particles, moved to HSE06's gap, without excitons, local fields, phonons or spin–orbit coupling", "program": "our DFT code", "known_error": "We have no test with 4f electrons held in the core, and in our tests on 54 other crystals with direct gaps over 1.2 eV, it missed the refractive index measured below the gap by 3% on average."}, "notes": ["Local fields would lower the index and the absorption most for light polarised perpendicular to its layers. In our tests on four layered semiconductors, that index less the one within the layers was 0.2 to 0.6 too high, so a large birefringence may be half the real one, and a small one many times too small or of the wrong sign. The 4f electrons of Ho are held in the core, so every transition from or to them is missing, and the real crystal can absorb light below these onsets.", "The onsets share the error of HSE06's gap. In our tests on six semiconductors with 4f electrons in the core, HSE06's gap was narrower than the measured one, mostly an edge of absorption, by 0.35 eV on average and by up to 0.6.", "The remaining notes are on the crystal's structure and ground state.", "Ho is calculated as trivalent, with its 4f electrons held in the core, so their moment and levels are left out. Its PAW file is pslibrary's, regenerated with an added f projector that was set by agreement with VASP.", "The gap in r²SCAN+rVV10 is usually too narrow, but the 4f levels that are left out, above all Pr's and Tb's, can really lie inside a wide gap, and make the real one narrower still."], "values": {"refractive_index_at_long_wavelengths": 2.21, "electronic_permittivity": 4.91, "refractive_index_at_589_nm": 2.33, "refractive_index_at_589_nm_by_polarisation": {"along a": 2.32, "along b": 2.46, "along c": 2.21}, "birefringence_at_long_wavelengths": 0.181, "birefringence_at_589_nm": 0.247, "abbe_number": 14, "onset_of_direct_absorption_at_1_per_μm_eV": 3.82, "onset_above_band_gap_eV": 0.63, "onset_of_direct_absorption_at_10_per_μm_eV": 3.92, "direct_absorption_at_589_nm_per_μm": 0, "efficiency_of_an_ideal_solar_cell_0.5_μm_thick_by_direct_absorption_percent": 0.4}, "structure": {"cell": {"a": 4.089, "b": 5.609, "c": 7.934}, "sites": [["Ho", "1a", 0, 0, 0], ["Y", "1d", 0.5, 0.5, 0.2893], ["Se", "1b", 0, 0.5, 0.0371], ["Se", "1c", 0.5, 0, 0.2489], ["Br", "1b", 0, 0.5, 0.5313], ["Br", "1c", 0.5, 0, 0.7606]], "relaxed_in": "r²SCAN+rVV10", "starting_structure": "a calculated one from the Open Quantum Materials Database"}, "ground_state": {"method": "r²SCAN+rVV10", "program": "our DFT code", "energy_above_hull_meV_per_atom": 0, "magnetic_order_without_4f_moments": "none"}, "notes_on_the_results": {"notes": ["Every transition is moved up by 0.51 eV, which makes the least direct gap 3.19 eV, as in HSE06. That is also its band gap.", "The transition across r²SCAN+rVV10's least direct gap, at Γ, is forbidden or nearly so: its Kane energy 2|p|²/m is under 0.01 eV. The first transition at that point whose mean Kane energy is 1 eV or more lies 0.67 eV higher.", "Direct absorption that is under 1 per μm, but can still matter in a thick piece, begins at the least direct gap of 3.19 eV.", "Some polarisation reaches 1 per μm at 3.80 eV, and at 3.95 eV all of them do, a spread of 0.14 eV. By axis, it is first reached at 3.83 eV along a, 3.81 eV along b and 3.95 eV along c.", "Up to 10 eV, the mean ε₂, smoothed by 0.1 eV, has peaks of 7.0 at 4.2 eV and 6.6 at 7.7 eV.", "Sunlight (AM1.5G) offers 1.1 mA/cm² above the band gap of 3.19 eV, of which a film 500 nm thick on a mirror, with no reflection at its front, absorbs 0.2. With only the radiative loss of a perfect absorber with that gap, a film's efficiency would be 0.4%."]}, "run_times": {"this_property": ["Our DFT code, HSE06 single point (6 atoms, 64 k-points): 35 s on 16 vCPUs (Intel Xeon).", "Our DFT code, r²SCAN+rVV10 single point with independent-particle optics (6 atoms, 96 k-points, 48-point k-mesh for the optics, 77 bands, k·p interpolation between the k-points): 97 s on 4 vCPUs (Intel Xeon).", "Our DFT code, r²SCAN+rVV10 single point with independent-particle optics (6 atoms, 96 k-points, 1 k-point for the optics, 24 empty bands): 41 s on 4 vCPUs (Intel Xeon).", "Together these used 19 vCPU-minutes."]}}